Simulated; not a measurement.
{"formula": "Ba3YIrO6", "space_group": "R-3c", "property": "Seebeck coefficient against doping and temperature", "of": {"carriers": "holes"}, "method": {"name": "Boltzmann equation at a constant relaxation time, on HSE06's bands with spin–orbit coupling, as our own script fitted them to its levels and r²SCAN's", "program": "The DFT code and BoltzTraP2 26.3.1", "known_error": "In our only tests with gaps over 1 eV in r²SCAN, on three oxides and TiCoSb, whose gaps reach 2.2 eV, it fell short of all 14 measured coefficients, typically by a third."}, "notes": ["BoltzTraP2 interpolated the bands from 171 k-points that symmetry leaves distinct, and misses further points near the edges by about 1 meV.", "Each mass is that of one parabolic band with as many holes and the same conductivity or Seebeck coefficient.", "The values without an axis are for grains of all orientations side by side.", "While one sign of carrier conducts, the coefficient depends on how the relaxation time changes with energy, and not on its length. The second set of values has scattering in proportion to the density of states, which in doped crystals missed measurements by more, nearly always falling short, and sometimes had the wrong sign.", "The highest power factor is sought among the dopings of 10¹⁷ to 10²¹ per cm³ that give the coefficient the carriers' own sign, and leave the Fermi level within 0.5 eV of the gap.", "Doping only moves the Fermi level in the static crystal's bands, which is crude at 10²¹ per cm³. Phonon drag and polarons are left out, and whether the crystal can be so doped or so heated isn't calculated.", "The remaining notes are on the crystal's structure and ground state.", "In our tests on compounds of Rh, Ir, Pd, Pt or Au with oxygen or a halogen, the gap in r²SCAN was typically 30 to 50% narrower than HSE06's, which may itself be too wide.", "With spin–orbit coupling a gap in r²SCAN is usually too narrow, so it needn't be nearer the real one than the gap without."], "caution": "Some of these results are doubtful; see the notes after them.", "values": {"net_doping_per_cm3": [1e+18, 1e+19, 1e+20, 1e+21], "seebeck_coefficient_microvolt_per_K": {"300 K": [758, 559, 360, 156], "600 K": [782, 584, 384, 180], "900 K": [793, 594, 395, 191]}, "seebeck_coefficient_with_scattering_by_density_of_states_microvolt_per_K": {"300 K": [752, 554, 355, 152], "600 K": [781, 583, 384, 180], "900 K": [794, 596, 397, 194]}, "seebeck_coefficient_by_axis_microvolt_per_K": {"a": {"300 K": [752, 554, 355, 151], "600 K": [780, 581, 382, 178], "900 K": [791, 593, 394, 190]}, "c": {"300 K": [767, 568, 369, 165], "600 K": [785, 587, 388, 182], "900 K": [795, 597, 398, 193]}}, "conductivity_over_relaxation_time_1e18_per_ohm_m_s": {"300 K": [0.0025, 0.025, 0.25, 2.3], "600 K": [0.0016, 0.016, 0.16, 1.5], "900 K": [0.0012, 0.012, 0.11, 1.0]}, "conductivity_over_relaxation_time_by_axis_1e18_per_ohm_m_s": {"a": {"300 K": [0.0024, 0.024, 0.24, 2.1], "600 K": [0.0015, 0.015, 0.15, 1.3], "900 K": [0.001, 0.01, 0.1, 0.94]}, "c": {"300 K": [0.0028, 0.028, 0.28, 2.6], "600 K": [0.0019, 0.019, 0.19, 1.7], "900 K": [0.0014, 0.014, 0.13, 1.2]}}, "fermi_level_below_the_valence_band_top_eV": {"300 K": [-0.19, -0.13, -0.07, 0.0], "600 K": [-0.41, -0.29, -0.17, -0.04], "900 K": [-0.64, -0.46, -0.28, -0.09]}, "conductivity_mass_in_electron_masses": {"300 K": [11, 11, 11, 12], "600 K": [17, 17, 17, 19], "900 K": [24, 24, 25, 27]}, "seebeck_mass_in_electron_masses": {"300 K": [7.7, 7.7, 7.6, 6.5], "600 K": [4.7, 4.7, 4.6, 4.0], "900 K": [3.4, 3.4, 3.3, 3.0]}, "highest_power_factor_over_relaxation_time_1e10_W_per_m_K2_s": {"300 K": 5.9, "600 K": 4.8, "900 K": 3.8}, "doping_at_that_power_factor_per_cm3": {"300 K": 7e+20, "600 K": 8e+20, "900 K": 9e+20}, "seebeck_coefficient_at_that_power_factor_microvolt_per_K": {"300 K": 191, "600 K": 201, "900 K": 205}, "gap_of_these_bands_eV": 3.19}, "structure": {"cell": {"a": 10.286, "c": 11.64}, "sites": [["Ba", "18e", 0.3675, 0, 0.25], ["Y", "6a", 0, 0, 0.25], ["Ir", "6b", 0, 0, 0], ["O", "36f", 0.0184, 0.1684, 0.3857]], "relaxed_in": "r²SCAN", "starting_structure": "a guess, made by putting other elements into another crystal's structure, and relaxing or resizing it with learned potentials"}, "ground_state": {"method": "r²SCAN", "program": "dft", "energy_above_hull_meV_per_atom": 0, "magnetic_order": "none"}, "notes_on_the_results": {"notes": ["The holes are so heavy that they may hop rather than move in bands, which the calculation assumes.", "The bands are r²SCAN's, corrected by a fit to HSE06's own levels at 36 k-points. Near the edges the fit misses a point that is left out of it by about 6 meV, on average.", "The bands have a gap of 3.19 eV, against a gap of 2.19 eV in r²SCAN with spin–orbit coupling.", "Within 0.3 eV of their top, the valence bands have maxima at the zone-boundary point k = (0.5, 0.5, 0) (one valley) and at the zone-boundary point k = (0, 1, 0.5) (one valley, 0.03 eV lower). Here k is in the reciprocal axes of the conventional cell. Valleys with a barrier of under 15 meV between them count as one."]}, "run_times": {"this_property": ["r²SCAN+SOC single point with band energies, 7 runs (22 atoms, 32 k-points): from 17 s (bands at 6 k-points) to 56 s (bands at 80 k-points) on 16 vCPUs (AMD EPYC), summing to 3.8 min.", "Gaussian-process model of a hybrid's correction to the bands, 3 runs: 2 s each on 4 vCPUs (AMD EPYC), summing to 6 s.", "HSE06+SOC single point with band energies, 5 runs (22 atoms, 3×3×3 k-mesh, bands at 6 k-points, light settings): 2.1 to 2.6 min each on 32 vCPUs, summing to 12 min.", "BoltzTraP2, band interpolation and Boltzmann transport (22 atoms, 14 bands, 171 irreducible k-points): 5 s on 4 vCPUs (AMD EPYC).", "BoltzTraP2, band interpolation and search for valleys (22 atoms, 14 bands, 171 irreducible k-points): 3 s on 4 vCPUs (AMD EPYC).", "Together these used 7.2 vCPU-hours."]}}